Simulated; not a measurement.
{"material": "Na on GaAs(001)", "family": "semiconductors under one contact", "design": {"semiconductor": "GaAs", "face": "(001)", "contact": "Na"}, "name": "Na on GaAs(001)", "semiconductor": "GaAs", "semiconductor_face": "(001)", "contact": "Na", "contact_structure": "bcc", "contact_space_group": "Im-3m", "spin": "none, so any magnetic order is left out", "terminating_element": null, "segregated_element": null, "method": "Periodic cells of alternating semiconductor and contact, each with two interfaces and its own orientation of the contact, which takes the strain. The learned potential PET-MAD chose each cell's endings and arrangement. Our DFT code then relaxed all but the semiconductor's middle in r²SCAN (PAW, 480 eV). A barrier joins r²SCAN's Fermi level to the bulk's HSE06 band edges through the electrostatic potential in that middle, with spin–orbit coupling in the valence edge. It and the interface energy are means of the cell's two interfaces. The interface energy is against the bulk semiconductor and the strained contact, whose strain energy is the learned potential's, at the chemical potentials given, and against the pure element for any added atoms. A relaxation has settled once its forces are under 0.12 eV/Å and the next step promises under 0.03 eV, or once they are under 0.35 eV/Å and two steps have gained under 0.03 eV.", "check_against_measurements": {"summary": "The calculated electron barriers were compared with 84 published values, for cleanly laid metals and a few silicides on 16 semiconductors, and their difference between two semiconductors under one contact was 0.42 eV off (root mean square), or 0.38 eV without two partly finished cases. Diamond, SiC, GaN and ZnO were then set aside, as their barriers had been 0.6 to 1.2 eV off in separate checks of changing the contact, and on the other eleven it was 0.30 eV off, against 0.58 eV for predicting none, with barriers that were 0.16 eV too low on average, and nearly 0.4 eV on ZnS, ZnTe and CdTe. The difference between two contacts on one III–V crystal was worse than predicting none, and so was that between two nitrides or other such compounds on Si or Ge. On Ge, counting a later comparison, six of the seven contacts that were calculated under 0.35 eV measure 0.49 to 0.60. The ordered alloys, InAs, GaSb, AlSb, AlP, BP, BAs, BeTe, CdSe, the polar faces of CdS, compound contacts on any of these but Si and Ge, hole barriers, interface energies and the effect of changing the face are unchecked.", "properties": {"electron barrier": {"bar": "missed, with an error in a change of 0.42 eV, against a bar of 0.40 and 1.50 for predicting no change, once two partly finished cases are counted", "least_change_taken_as_resolved": "0.45 eV"}}, "failed": {"a barrier's change between two contacts on one III–V crystal": "an error in a change of 0.22 eV, against a bar of 0.40 and 0.17 for predicting no change", "a barrier's change between two nitrides or other such compounds on Si or Ge": "an error in a change of 0.36 eV, against a bar of 0.40 and 0.26 for predicting no change"}}, "notes": ["arsenic's chemical potential is against its layers as r²SCAN relaxed them, which lie much further apart than in grey arsenic", "every interface is clean and at 0 K; the search lets the outer 3 to 4 Å of each crystal mix, which for a reactive metal can take up most or all of the contact, as that may be only 11 Å thick", "the search is short and can miss the lowest arrangement, and the barriers have no image lowering or band bending", "the k-mesh is shifted to leave out the zone's centre, so states at a band's very edge aren't sampled; a negative barrier means that the Fermi level lies in the band, and its size is rough", "VASP supplied the band edges' small steps from the k-mesh to the true extrema, and the spin–orbit shift"], "caution": "Some of these results are doubtful; see the notes after them.", "electron_barrier_eV": 0.47, "hole_barrier_eV": 0.75, "hse06_band_gap_eV": 1.23, "interface_energy_J_per_m2": -0.54, "values_are": "means over the cells", "cells_without_a_result": 0, "barrier_standard_error_eV": 0.14, "barrier_standard_error_is": "from these cells' scatter", "chemical_potentials_against_the_elements_eV": {"Ga": -0.45, "As": -0.45, "Na": 0.0}, "cells": [{"contact_face": "(100)", "contact_strains_percent": [-5.1, -5.1], "area_angstrom2": 64.3, "formula": "As33Ga29Na24", "electron_barrier_eV": 0.78, "hole_barrier_eV": 0.45, "interface_energy_J_per_m2": -0.59, "depth_of_the_deepest_atom_whose_bonding_differs_from_the_bulks_angstrom": 4.2, "k_mesh": [4, 4, 1], "largest_force_eV_per_angstrom": 0.115, "relaxation_settled": true, "thickest_mixed_layer_angstrom": 3.6, "contact_atoms": 24, "contact_atoms_over_3.6_angstrom_from_the_semiconductors": 1, "structure_from_the_learned_potential": {"lattice_angstrom": [[8.019, 0.0, 0.0], [0.0, 8.019, 0.0], [-3.684, 5.668, 32.919]], "species": ["Na", "Na", "As", "Na", "Na", "As", "As", "Na", "Na", "Na", "Na", "Ga", "Ga", "Ga", "As", "As", "As", "As", "Ga", "Ga", "Ga", "Ga", "As", "As", "As", "As", "Ga", "Ga", "Ga", "Ga", "As", "As", "As", "As", "Ga", "Ga", "Ga", "Ga", "As", "As", "As", "As", "Ga", "Ga", "Ga", "Ga", "As", "As", "As", "As", "Ga", "Ga", "Ga", "Ga", "As", "As", "As", "As", "Ga", "Ga", "Ga", "Ga", "As", "As", "As", "As", "Na", "Na", "Ga", "Na", "Ga", "Na", "Na", "Na", "Na", "As", "Na", "As", "Na", "Na", "Na", "Na", "Na", "Na", "Na", "Na"], "cartesian_positions_angstrom": [[3.487, 3.494, -14.049], [2.371, 0.704, -13.286], [3.424, 6.094, -12.88], [6.066, 4.187, -12.309], [5.856, 8.039, -12.575], [0.016, 1.923, -11.664], [4.03, 2.119, -11.43], [1.279, 4.42, -11.57], [0.9, 7.295, -11.064], [3.928, 4.674, -10.306], [3.944, 7.557, -10.397], [6.115, 1.969, -10.013], [6.696, 5.93, -9.924], [1.992, 2.013, -9.833], [1.884, 4.147, -8.607], [6.074, 7.953, -8.536], [6.044, 3.974, -8.507], [1.986, 7.93, -8.539], [3.902, 3.998, -7.141], [0.029, 3.998, -7.057], [3.98, 0.001, -7.1], [0.058, 0.009, -7.069], [4.008, 6.0, -5.691], [4.015, 2.009, -5.687], [8.018, 6.016, -5.659], [8.018, 2.001, -5.653], [6.015, 2.005, -4.253], [6.015, 6.015, -4.253], [2.005, 2.005, -4.253], [2.005, 6.015, -4.253], [6.015, 4.01, -2.835], [6.015, 0.0, -2.835], [2.005, 4.01, -2.835], [2.005, 0.0, -2.835], [0.0, 0.0, -1.418], [0.0, 4.01, -1.418], [4.01, 0.0, -1.418], [4.01, 4.01, -1.418], [0.0, 2.005, 0.0], [0.0, 6.015, 0.0], [4.01, 2.005, 0.0], [4.01, 6.015, 0.0], [2.005, 6.015, 1.418], [2.005, 2.005, 1.418], [6.015, 6.015, 1.418], [6.015, 2.005, 1.418], [2.005, 0.0, 2.835], [2.005, 4.01, 2.835], [6.015, 0.0, 2.835], [6.015, 4.01, 2.835], [4.01, 4.01, 4.253], [4.01, 0.0, 4.253], [8.019, 4.01, 4.253], [8.019, 0.0, 4.253], [3.995, 6.01, 5.651], [4.003, 2.006, 5.682], [8.022, 6.022, 5.716], [8.035, 1.999, 5.674], [5.956, 6.025, 7.071], [2.051, 6.007, 7.11], [6.015, 2.014, 7.069], [2.016, 2.046, 7.122], [6.109, 3.986, 8.556], [6.04, 0.028, 8.628], [1.976, 0.043, 8.653], [1.937, 3.976, 8.693], [0.016, 6.079, 9.224], [3.996, 6.144, 9.359], [4.014, 0.957, 9.669], [7.998, 1.783, 9.673], [4.073, 3.454, 9.836], [6.707, 3.945, 11.37], [6.009, 7.445, 11.782], [2.018, 7.544, 11.926], [1.838, 3.378, 11.842], [4.162, 5.006, 12.018], [4.758, 2.199, 12.787], [7.783, 1.581, 12.84], [7.297, 3.971, 14.541], [6.285, 8.692, 15.302], [3.791, 5.374, 14.863], [1.884, 9.559, 14.968], [3.904, 7.906, 18.025], [5.615, 3.68, 17.904], [0.651, 6.658, 16.314], [1.506, 3.751, 17.683]]}, "structure_relaxed_in_r2scan": {"lattice_angstrom": [[8.019, 0.0, 0.0], [0.0, 8.019, 0.0], [-3.775, 5.564, 32.963]], "species": ["Na", "Na", "As", "Na", "Na", "As", "As", "Na", "Na", "Na", "Na", "Ga", "Ga", "Ga", "As", "As", "As", "As", "Ga", "Ga", "Ga", "Ga", "As", "As", "As", "As", "Ga", "Ga", "Ga", "Ga", "As", "As", "As", "As", "Ga", "Ga", "Ga", "Ga", "As", "As", "As", "As", "Ga", "Ga", "Ga", "Ga", "As", "As", "As", "As", "Ga", "Ga", "Ga", "Ga", "As", "As", "As", "As", "Ga", "Ga", "Ga", "Ga", "As", "As", "As", "As", "Na", "Na", "Ga", "Na", "Ga", "Na", "Na", "Na", "Na", "As", "Na", "As", "Na", "Na", "Na", "Na", "Na", "Na", "Na", "Na"], "cartesian_positions_angstrom": [[3.548, 3.524, -14.108], [2.412, 0.723, -13.352], [3.497, 6.118, -12.901], [6.124, 4.184, -12.35], [5.865, 8.146, -12.711], [0.033, 1.926, -11.626], [4.037, 2.156, -11.438], [1.388, 4.38, -11.656], [0.97, 7.275, -11.144], [3.962, 4.717, -10.314], [3.987, 7.591, -10.439], [6.118, 1.971, -10.02], [6.804, 5.916, -9.879], [1.984, 2.005, -9.849], [1.889, 4.149, -8.619], [6.07, 7.963, -8.522], [6.036, 3.957, -8.489], [1.989, 7.907, -8.561], [3.895, 3.994, -7.142], [0.038, 4.002, -7.06], [3.976, -0.002, -7.11], [0.068, 0.01, -7.077], [4.008, 6.0, -5.691], [4.007, 2.006, -5.687], [8.018, 6.019, -5.66], [8.018, 2.001, -5.655], [6.015, 2.005, -4.253], [6.015, 6.015, -4.253], [2.005, 2.005, -4.253], [2.005, 6.015, -4.253], [6.015, 4.01, -2.835], [6.015, 0.0, -2.835], [2.005, 4.01, -2.835], [2.005, 0.0, -2.835], [0.0, 0.0, -1.418], [0.0, 4.01, -1.418], [4.01, 0.0, -1.418], [4.01, 4.01, -1.418], [0.0, 2.005, 0.0], [0.0, 6.015, 0.0], [4.01, 2.005, 0.0], [4.01, 6.015, 0.0], [2.005, 6.015, 1.418], [2.005, 2.005, 1.418], [6.015, 6.015, 1.418], [6.015, 2.005, 1.418], [2.005, 0.0, 2.835], [2.005, 4.01, 2.835], [6.015, 0.0, 2.835], [6.015, 4.01, 2.835], [4.01, 4.01, 4.253], [4.01, 0.0, 4.253], [8.019, 4.01, 4.253], [8.019, 0.0, 4.253], [3.996, 6.011, 5.641], [3.999, 2.01, 5.679], [8.023, 6.027, 5.711], [8.03, 2.004, 5.662], [5.957, 6.06, 7.075], [2.052, 6.035, 7.114], [6.017, 2.007, 7.077], [2.002, 2.039, 7.125], [6.121, 4.01, 8.524], [6.016, 0.051, 8.605], [1.988, 0.066, 8.62], [1.926, 4.001, 8.667], [0.014, 6.124, 9.227], [3.993, 6.157, 9.369], [3.999, 0.932, 9.928], [7.996, 1.746, 9.682], [4.081, 3.444, 9.807], [6.716, 3.905, 11.34], [5.919, 7.442, 11.798], [2.123, 7.58, 11.949], [1.889, 3.284, 11.827], [4.175, 4.948, 11.988], [4.756, 2.15, 12.759], [7.791, 1.568, 12.803], [7.28, 3.856, 14.576], [6.349, 8.544, 15.216], [3.752, 5.336, 14.83], [1.872, 9.436, 14.913], [3.944, 7.88, 17.943], [5.638, 3.614, 17.872], [0.702, 6.563, 16.554], [1.511, 3.569, 17.69]]}}, {"contact_face": "(110)", "contact_strains_percent": [-4.1, -5.1], "area_angstrom2": 80.4, "formula": "As47Ga39Na35", "electron_barrier_eV": 0.19, "hole_barrier_eV": 1.04, "interface_energy_J_per_m2": -0.58, "rough_electron_barriers_at_the_semiconductors_upper_and_lower_faces_from_the_field_in_its_middle_eV": [-0.05, 0.42], "k_mesh": [6, 2, 1], "largest_force_eV_per_angstrom": 0.083, "relaxation_settled": true, "thickest_mixed_layer_angstrom": 3.9, "contact_atoms": 35, "contact_atoms_over_3.6_angstrom_from_the_semiconductors": 9, "structure_from_the_learned_potential": {"lattice_angstrom": [[4.01, 4.01, 0.0], [-12.029, 8.019, 0.0], [4.155, -4.332, 37.988]], "species": ["As", "As", "Na", "Na", "Na", "Na", "Na", "Na", "Na", "As", "As", "As", "As", "As", "Ga", "Ga", "Ga", "Ga", "Ga", "As", "As", "As", "As", "As", "Ga", "Ga", "Ga", "Ga", "Ga", "As", "As", "As", "As", "As", "Ga", "Ga", "Ga", "Ga", "Ga", "As", "As", "As", "As", "As", "Ga", "Ga", "Ga", "Ga", "Ga", "As", "As", "As", "As", "As", "Ga", "Ga", "Ga", "Ga", "Ga", "As", "As", "As", "As", "As", "Ga", "Ga", "Ga", "Ga", "Ga", "As", "As", "As", "As", "As", "Ga", "Ga", "Ga", "Ga", "Ga", "As", "As", "As", "As", "As", "Na", "Ga", "Ga", "Na", "Ga", "Ga", "As", "As", "As", "Na", "Na", "Na", "As", "Na", "Na", "As", "Na", "Na", "Na", "Na", "Na", "Na", "Na", "Na", "Na", "Na", "Na", "Na", "Na", "Na", "Na", "Na", "Na", "Na", "Na", "Na", "Na"], "cartesian_positions_angstrom": [[-6.473, 5.755, -15.486], [-8.049, 10.121, -13.832], [-9.086, 5.736, -14.14], [-3.656, 6.198, -14.423], [-10.352, 7.746, -12.013], [-6.663, 7.422, -12.86], [2.18, 3.908, -12.135], [-5.673, 4.335, -12.773], [-1.706, 4.189, -12.218], [0.066, 6.351, -11.61], [0.01, 2.004, -11.54], [-8.061, 9.403, -11.342], [-4.068, 9.319, -11.31], [-4.031, 6.716, -11.387], [1.899, 1.958, -9.958], [-1.98, 2.086, -10.039], [-6.062, 9.815, -9.86], [-1.87, 6.217, -10.004], [-6.023, 6.005, -9.886], [-10.046, 7.94, -8.552], [2.005, 4.036, -8.602], [-1.974, 4.105, -8.62], [-6.09, 7.93, -8.386], [-5.932, 4.05, -8.44], [0.012, 4.036, -7.152], [3.974, 4.007, -7.125], [-3.989, 8.002, -7.068], [-3.908, 4.028, -7.083], [-8.106, 7.994, -7.026], [-0.001, 2.016, -5.711], [-8.033, 5.988, -5.651], [-8.037, 10.032, -5.676], [0.02, 6.016, -5.686], [-3.994, 6.011, -5.659], [-6.015, 10.024, -4.253], [-2.005, 6.015, -4.253], [-6.015, 6.015, -4.253], [2.005, 2.005, -4.253], [-2.005, 2.005, -4.253], [-10.024, 8.019, -2.835], [-6.015, 4.01, -2.835], [-6.015, 8.019, -2.835], [2.005, 4.01, -2.835], [-2.005, 4.01, -2.835], [-4.01, 8.019, -1.418], [0.0, 4.01, -1.418], [-4.01, 4.01, -1.418], [-8.019, 8.019, -1.418], [0.0, 0.0, -1.418], [-8.019, 6.015, 0.0], [0.0, 6.015, 0.0], [-4.01, 6.015, 0.0], [-8.019, 10.024, 0.0], [0.0, 2.005, 0.0], [-2.005, 6.015, 1.418], [2.005, 2.005, 1.418], [-2.005, 2.005, 1.418], [-6.015, 6.015, 1.418], [-6.015, 10.024, 1.418], [-2.005, 8.019, 2.835], [2.005, 4.01, 2.835], [-2.005, 4.01, 2.835], [-6.015, 8.019, 2.835], [-10.024, 8.019, 2.835], [0.0, 4.01, 4.253], [-8.019, 8.019, 4.253], [0.0, 0.0, 4.253], [-4.01, 4.01, 4.253], [-4.01, 8.019, 4.253], [-0.012, 6.039, 5.71], [-7.964, 10.024, 5.652], [0.016, 2.023, 5.642], [-4.052, 5.982, 5.738], [-8.044, 5.994, 5.686], [2.054, 2.051, 6.98], [-1.963, 2.071, 7.049], [-6.006, 9.951, 7.133], [-2.02, 6.065, 7.134], [-6.12, 5.9, 7.162], [-10.013, 8.086, 8.375], [2.182, 4.043, 8.488], [-6.099, 7.938, 8.617], [-1.904, 3.996, 8.618], [-2.167, 7.994, 8.778], [-4.033, 5.655, 9.361], [0.187, 3.356, 9.586], [-8.164, 8.168, 9.918], [0.112, 6.301, 9.787], [-11.839, 8.071, 9.941], [-4.277, 8.233, 10.289], [-7.55, 10.14, 11.468], [-8.975, 6.296, 11.469], [0.238, 2.0, 11.493], [2.054, 4.232, 12.236], [-5.575, 3.987, 11.79], [-2.029, 4.282, 11.785], [-4.076, 6.522, 12.162], [-9.827, 8.611, 13.07], [-6.66, 7.546, 12.559], [0.343, 6.267, 13.351], [-2.94, 1.522, 16.029], [-2.218, 5.964, 14.495], [-4.894, 4.781, 14.725], [-8.41, 4.828, 14.056], [-8.035, 7.26, 16.586], [0.088, -1.2, 15.544], [-0.633, 2.952, 14.156], [-5.116, 3.984, 18.323], [-4.42, 7.521, 17.414], [-6.977, 6.182, 19.943], [-10.8, 5.76, 18.908], [1.079, 1.824, 17.829], [-2.5, 1.532, 19.493], [-1.834, 4.679, 17.992], [-6.939, 5.378, 23.684], [-11.051, 5.472, 23.514], [-9.377, 7.964, 21.243], [-0.812, -0.608, 21.216], [-0.487, 3.581, 21.175], [-3.978, 3.781, 21.926], [-3.873, 7.022, 21.355]]}, "structure_relaxed_in_r2scan": {"lattice_angstrom": [[4.01, 4.01, 0.0], [-12.029, 8.019, 0.0], [4.209, -4.356, 38.032]], "species": ["As", "As", "Na", "Na", "Na", "Na", "Na", "Na", "Na", "As", "As", "As", "As", "As", "Ga", "Ga", "Ga", "Ga", "Ga", "As", "As", "As", "As", "As", "Ga", "Ga", "Ga", "Ga", "Ga", "As", "As", "As", "As", "As", "Ga", "Ga", "Ga", "Ga", "Ga", "As", "As", "As", "As", "As", "Ga", "Ga", "Ga", "Ga", "Ga", "As", "As", "As", "As", "As", "Ga", "Ga", "Ga", "Ga", "Ga", "As", "As", "As", "As", "As", "Ga", "Ga", "Ga", "Ga", "Ga", "As", "As", "As", "As", "As", "Ga", "Ga", "Ga", "Ga", "Ga", "As", "As", "As", "As", "As", "Na", "Ga", "Ga", "Na", "Ga", "Ga", "As", "As", "As", "Na", "Na", "Na", "As", "Na", "Na", "As", "Na", "Na", "Na", "Na", "Na", "Na", "Na", "Na", "Na", "Na", "Na", "Na", "Na", "Na", "Na", "Na", "Na", "Na", "Na", "Na", "Na"], "cartesian_positions_angstrom": [[-6.489, 5.764, -15.459], [-8.075, 10.103, -13.788], [-9.119, 5.705, -14.183], [-3.66, 6.221, -14.465], [-10.357, 7.752, -12.046], [-6.71, 7.408, -12.908], [2.198, 3.904, -12.148], [-5.651, 4.336, -12.805], [-1.674, 4.179, -12.311], [0.077, 6.348, -11.553], [0.017, 2.008, -11.482], [-8.062, 9.392, -11.3], [-4.066, 9.318, -11.279], [-4.021, 6.742, -11.359], [1.904, 1.96, -9.929], [-1.98, 2.1, -10.016], [-6.06, 9.821, -9.84], [-1.868, 6.218, -9.993], [-6.021, 6.016, -9.888], [-10.044, 7.943, -8.522], [2.004, 4.044, -8.574], [-1.976, 4.116, -8.588], [-6.087, 7.928, -8.366], [-5.93, 4.058, -8.43], [0.011, 4.037, -7.143], [3.975, 4.008, -7.121], [-3.985, 8.004, -7.077], [-3.911, 4.031, -7.078], [-8.104, 7.994, -7.025], [-0.001, 2.019, -5.695], [-8.032, 5.988, -5.642], [-8.035, 10.033, -5.665], [0.016, 6.019, -5.673], [-3.994, 6.015, -5.647], [-6.015, 10.024, -4.253], [-2.005, 6.015, -4.253], [-6.015, 6.015, -4.253], [2.005, 2.005, -4.253], [-2.005, 2.005, -4.253], [-10.024, 8.019, -2.835], [-6.015, 4.01, -2.835], [-6.015, 8.019, -2.835], [2.005, 4.01, -2.835], [-2.005, 4.01, -2.835], [-4.01, 8.019, -1.418], [0.0, 4.01, -1.418], [-4.01, 4.01, -1.418], [-8.019, 8.019, -1.418], [0.0, 0.0, -1.418], [-8.019, 6.015, 0.0], [0.0, 6.015, 0.0], [-4.01, 6.015, 0.0], [-8.019, 10.024, 0.0], [0.0, 2.005, 0.0], [-2.005, 6.015, 1.418], [2.005, 2.005, 1.418], [-2.005, 2.005, 1.418], [-6.015, 6.015, 1.418], [-6.015, 10.024, 1.418], [-2.005, 8.019, 2.835], [2.005, 4.01, 2.835], [-2.005, 4.01, 2.835], [-6.015, 8.019, 2.835], [-10.024, 8.019, 2.835], [0.0, 4.01, 4.253], [-8.019, 8.019, 4.253], [0.0, 0.0, 4.253], [-4.01, 4.01, 4.253], [-4.01, 8.019, 4.253], [-0.013, 6.035, 5.687], [-7.965, 10.026, 5.638], [0.013, 2.021, 5.639], [-4.043, 5.99, 5.72], [-8.041, 5.999, 5.665], [2.05, 2.058, 6.986], [-1.973, 2.07, 7.054], [-6.002, 9.968, 7.128], [-2.007, 6.06, 7.135], [-6.11, 5.891, 7.144], [-10.004, 8.094, 8.367], [2.18, 4.05, 8.465], [-6.101, 7.936, 8.562], [-1.91, 3.999, 8.588], [-2.173, 7.996, 8.743], [-4.029, 5.635, 9.368], [0.179, 3.359, 9.585], [-8.142, 8.158, 9.907], [0.146, 6.308, 9.881], [-11.844, 8.069, 9.924], [-4.306, 8.231, 10.267], [-7.514, 10.11, 11.409], [-8.981, 6.294, 11.426], [0.254, 1.968, 11.462], [2.053, 4.227, 12.27], [-5.591, 4.022, 11.821], [-2.004, 4.308, 11.822], [-4.088, 6.552, 12.103], [-9.802, 8.632, 13.139], [-6.7, 7.509, 12.688], [0.306, 6.269, 13.282], [-2.961, 1.504, 15.972], [-2.221, 5.99, 14.537], [-4.885, 4.781, 14.853], [-8.426, 4.846, 14.086], [-8.069, 7.244, 16.613], [0.122, -1.196, 15.566], [-0.607, 2.881, 14.186], [-5.134, 3.993, 18.336], [-4.442, 7.507, 17.425], [-7.029, 6.19, 19.891], [-10.752, 5.722, 18.927], [1.149, 1.781, 17.85], [-2.519, 1.539, 19.508], [-1.877, 4.683, 17.977], [-6.948, 5.42, 23.665], [-11.045, 5.484, 23.524], [-9.35, 7.968, 21.241], [-0.808, -0.594, 21.201], [-0.463, 3.558, 21.139], [-3.954, 3.772, 21.904], [-3.949, 7.075, 21.319]]}}, {"contact_face": "(310)", "contact_strains_percent": [0.1, -5.1], "area_angstrom2": 80.4, "formula": "As46Ga40Na30", "electron_barrier_eV": 0.66, "hole_barrier_eV": 0.57, "interface_energy_J_per_m2": -0.51, "rough_electron_barriers_at_the_semiconductors_upper_and_lower_faces_from_the_field_in_its_middle_eV": [0.83, 0.48], "k_mesh": [4, 4, 1], "largest_force_eV_per_angstrom": 0.064, "relaxation_settled": true, "thickest_mixed_layer_angstrom": 3.4, "contact_atoms": 30, "contact_atoms_over_3.6_angstrom_from_the_semiconductors": 5, "structure_from_the_learned_potential": {"lattice_angstrom": [[4.01, 8.019, 0.0], [-8.019, 4.01, 0.0], [3.838, -2.05, 35.79]], "species": ["Na", "Na", "Na", "As", "Na", "Na", "Na", "As", "As", "Na", "Ga", "As", "Na", "Na", "Ga", "Ga", "Ga", "Na", "Ga", "As", "As", "As", "As", "As", "Ga", "Ga", "Ga", "Ga", "Ga", "As", "As", "As", "As", "As", "Ga", "Ga", "Ga", "Ga", "Ga", "As", "As", "As", "As", "As", "Ga", "Ga", "Ga", "Ga", "Ga", "As", "As", "As", "As", "As", "Ga", "Ga", "Ga", "Ga", "Ga", "As", "As", "As", "As", "As", "Ga", "Ga", "Ga", "Ga", "Ga", "As", "As", "As", "As", "As", "Ga", "Ga", "Ga", "Ga", "Ga", "As", "As", "As", "As", "As", "Ga", "Ga", "Ga", "Ga", "Ga", "As", "As", "As", "As", "As", "Na", "Na", "Na", "As", "Na", "Na", "Na", "Na", "Na", "As", "Na", "Na", "Na", "Na", "Na", "Na", "Na", "Na", "Na", "Na", "Na", "Na"], "cartesian_positions_angstrom": [[-5.477, 2.637, -15.026], [-1.329, 4.089, -14.922], [-4.725, 9.586, -13.964], [0.489, 5.907, -13.384], [-2.246, 7.324, -13.13], [1.371, 3.106, -12.804], [0.424, 8.647, -12.468], [-2.32, 10.107, -12.37], [-1.397, 2.429, -12.195], [-4.041, 3.715, -12.226], [-1.006, 4.799, -11.825], [-4.301, 6.299, -11.472], [-7.846, 4.226, -10.992], [-4.109, 8.973, -10.393], [-2.267, 5.94, -9.989], [-1.184, 9.968, -10.073], [-2.602, 2.098, -9.85], [0.746, 6.141, -10.095], [-5.612, 6.004, -9.517], [2.082, 8.045, -8.691], [-1.915, 8.004, -8.631], [-5.986, 3.855, -8.522], [-2.112, 4.039, -8.452], [1.947, 4.08, -8.509], [0.106, 7.988, -7.17], [3.967, 8.043, -7.131], [-3.998, 8.038, -7.115], [-0.027, 3.994, -7.06], [-4.033, 3.994, -6.982], [-4.011, 1.943, -5.673], [-4.009, 6.044, -5.664], [-4.01, 10.04, -5.696], [-0.002, 1.993, -5.67], [0.006, 6.023, -5.684], [2.005, 6.015, -4.253], [-2.005, 2.005, -4.253], [-2.005, 6.015, -4.253], [-2.005, 10.024, -4.253], [-6.015, 6.015, -4.253], [2.005, 8.019, -2.835], [-2.005, 4.01, -2.835], [-2.005, 8.019, -2.835], [-6.015, 4.01, -2.835], [2.005, 4.01, -2.835], [-4.01, 8.019, -1.418], [4.01, 8.019, -1.418], [0.0, 4.01, -1.418], [0.0, 8.019, -1.418], [-4.01, 4.01, -1.418], [-4.01, 10.024, 0.0], [0.0, 2.005, 0.0], [0.0, 6.015, 0.0], [-4.01, 2.005, 0.0], [-4.01, 6.015, 0.0], [-2.005, 6.015, 1.418], [-2.005, 10.024, 1.418], [-6.015, 6.015, 1.418], [2.005, 6.015, 1.418], [-2.005, 2.005, 1.418], [-2.005, 8.019, 2.835], [-6.015, 4.01, 2.835], [2.005, 4.01, 2.835], [2.005, 8.019, 2.835], [-2.005, 4.01, 2.835], [0.0, 4.01, 4.253], [0.0, 8.019, 4.253], [-4.01, 4.01, 4.253], [-4.01, 8.019, 4.253], [0.0, 0.0, 4.253], [0.005, 6.017, 5.669], [-4.017, 2.005, 5.674], [-4.024, 6.018, 5.678], [-4.01, 10.022, 5.672], [0.006, 2.001, 5.671], [2.008, 6.0, 7.093], [-2.014, 10.04, 7.101], [-6.023, 6.016, 7.119], [-2.004, 1.992, 7.076], [-2.005, 6.037, 7.074], [2.025, 8.004, 8.497], [-2.035, 8.033, 8.504], [1.95, 4.007, 8.547], [-5.988, 4.016, 8.555], [-1.979, 4.014, 8.468], [-0.003, 8.007, 9.885], [-4.061, 8.08, 9.933], [-4.002, 11.987, 9.952], [-3.92, 3.968, 9.925], [-0.069, 4.074, 9.996], [-3.928, 6.049, 11.446], [-0.094, 1.992, 11.543], [-4.037, 10.015, 11.486], [-3.699, 1.955, 11.383], [-0.268, 6.076, 11.467], [-1.937, 8.26, 12.092], [1.968, 7.829, 12.088], [-2.081, 4.08, 12.521], [-5.972, 5.962, 12.84], [-5.872, 3.42, 12.051], [1.85, 4.562, 12.259], [-3.51, 6.627, 14.406], [0.487, 9.713, 14.356], [-0.229, 2.272, 14.636], [-2.307, 4.149, 15.504], [-5.244, 4.249, 15.356], [-0.228, 5.999, 14.667], [3.686, 6.367, 14.766], [-2.464, 2.223, 17.593], [1.891, 3.625, 17.161], [-1.895, 8.96, 17.084], [-7.333, 4.232, 18.122], [-3.052, 5.568, 17.934], [0.927, 6.836, 18.059], [-4.717, 2.804, 20.81], [-0.574, 3.968, 19.919], [-4.094, 9.046, 19.8]]}, "structure_relaxed_in_r2scan": {"lattice_angstrom": [[4.01, 8.019, 0.0], [-8.019, 4.01, 0.0], [3.787, -2.052, 35.844]], "species": ["Na", "Na", "Na", "As", "Na", "Na", "Na", "As", "As", "Na", "Ga", "As", "Na", "Na", "Ga", "Ga", "Ga", "Na", "Ga", "As", "As", "As", "As", "As", "Ga", "Ga", "Ga", "Ga", "Ga", "As", "As", "As", "As", "As", "Ga", "Ga", "Ga", "Ga", "Ga", "As", "As", "As", "As", "As", "Ga", "Ga", "Ga", "Ga", "Ga", "As", "As", "As", "As", "As", "Ga", "Ga", "Ga", "Ga", "Ga", "As", "As", "As", "As", "As", "Ga", "Ga", "Ga", "Ga", "Ga", "As", "As", "As", "As", "As", "Ga", "Ga", "Ga", "Ga", "Ga", "As", "As", "As", "As", "As", "Ga", "Ga", "Ga", "Ga", "Ga", "As", "As", "As", "As", "As", "Na", "Na", "Na", "As", "Na", "Na", "Na", "Na", "Na", "As", "Na", "Na", "Na", "Na", "Na", "Na", "Na", "Na", "Na", "Na", "Na", "Na"], "cartesian_positions_angstrom": [[-5.53, 2.645, -15.034], [-1.334, 4.077, -14.913], [-4.731, 9.556, -14.047], [0.478, 5.912, -13.337], [-2.284, 7.336, -13.194], [1.405, 3.078, -12.878], [0.431, 8.674, -12.51], [-2.311, 10.104, -12.322], [-1.37, 2.45, -12.115], [-4.035, 3.724, -12.296], [-1.002, 4.814, -11.803], [-4.281, 6.289, -11.44], [-7.826, 4.236, -10.98], [-4.12, 8.968, -10.413], [-2.273, 5.946, -9.964], [-1.192, 9.98, -10.069], [-2.606, 2.11, -9.838], [0.759, 6.15, -10.086], [-5.57, 5.997, -9.479], [2.075, 8.062, -8.666], [-1.918, 8.014, -8.607], [-5.99, 3.849, -8.507], [-2.104, 4.047, -8.429], [1.958, 4.088, -8.501], [0.105, 7.994, -7.152], [3.967, 8.045, -7.126], [-3.991, 8.046, -7.115], [-0.016, 3.99, -7.058], [-4.031, 4.005, -6.973], [-4.015, 1.954, -5.661], [-4.012, 6.052, -5.658], [-4.009, 10.047, -5.69], [-0.002, 1.992, -5.664], [0.005, 6.02, -5.68], [2.005, 6.015, -4.253], [-2.005, 2.005, -4.253], [-2.005, 6.015, -4.253], [-2.005, 10.024, -4.253], [-6.015, 6.015, -4.253], [2.005, 8.019, -2.835], [-2.005, 4.01, -2.835], [-2.005, 8.019, -2.835], [-6.015, 4.01, -2.835], [2.005, 4.01, -2.835], [-4.01, 8.019, -1.418], [4.01, 8.019, -1.418], [0.0, 4.01, -1.418], [0.0, 8.019, -1.418], [-4.01, 4.01, -1.418], [-4.01, 10.024, 0.0], [0.0, 2.005, 0.0], [0.0, 6.015, 0.0], [-4.01, 2.005, 0.0], [-4.01, 6.015, 0.0], [-2.005, 6.015, 1.418], [-2.005, 10.024, 1.418], [-6.015, 6.015, 1.418], [2.005, 6.015, 1.418], [-2.005, 2.005, 1.418], [-2.005, 8.019, 2.835], [-6.015, 4.01, 2.835], [2.005, 4.01, 2.835], [2.005, 8.019, 2.835], [-2.005, 4.01, 2.835], [0.0, 4.01, 4.253], [0.0, 8.019, 4.253], [-4.01, 4.01, 4.253], [-4.01, 8.019, 4.253], [0.0, 0.0, 4.253], [0.003, 6.018, 5.663], [-4.014, 2.006, 5.669], [-4.021, 6.016, 5.671], [-4.008, 10.023, 5.663], [0.007, 2.002, 5.667], [2.01, 6.004, 7.088], [-2.012, 10.037, 7.098], [-6.02, 6.018, 7.113], [-2.002, 1.994, 7.08], [-2.004, 6.034, 7.076], [2.03, 8.006, 8.488], [-2.036, 8.032, 8.495], [1.954, 4.015, 8.525], [-5.989, 4.016, 8.535], [-1.982, 4.016, 8.468], [0.002, 8.009, 9.871], [-4.064, 8.069, 9.926], [-3.99, 12.004, 9.952], [-3.934, 3.976, 9.923], [-0.055, 4.072, 9.987], [-3.93, 6.053, 11.438], [-0.079, 2.0, 11.527], [-4.032, 10.018, 11.448], [-3.683, 1.957, 11.342], [-0.276, 6.082, 11.424], [-1.933, 8.252, 12.105], [1.969, 7.84, 12.11], [-2.074, 4.077, 12.525], [-5.969, 5.967, 12.852], [-5.858, 3.404, 12.09], [1.848, 4.574, 12.254], [-3.512, 6.617, 14.421], [0.445, 9.72, 14.342], [-0.222, 2.241, 14.66], [-2.267, 4.145, 15.53], [-5.236, 4.277, 15.406], [-0.233, 6.038, 14.644], [3.747, 6.36, 14.682], [-2.502, 2.224, 17.595], [1.875, 3.6, 17.084], [-1.892, 8.948, 17.029], [-7.35, 4.236, 18.133], [-3.042, 5.56, 17.942], [0.868, 6.821, 18.043], [-4.702, 2.823, 20.763], [-0.617, 3.978, 19.963], [-4.103, 9.039, 19.861]]}}, {"contact_face": "(211)", "contact_strains_percent": [3.4, -5.1], "area_angstrom2": 64.3, "formula": "As36Ga31Na24", "electron_barrier_eV": 0.28, "hole_barrier_eV": 0.95, "interface_energy_J_per_m2": -0.49, "depth_of_the_deepest_atom_whose_bonding_differs_from_the_bulks_angstrom": 4.3, "k_mesh": [6, 2, 1], "largest_force_eV_per_angstrom": 0.092, "relaxation_settled": true, "thickest_mixed_layer_angstrom": 3.1, "contact_atoms": 24, "contact_atoms_over_3.6_angstrom_from_the_semiconductors": 3, "structure_from_the_learned_potential": {"lattice_angstrom": [[4.01, 4.01, 0.0], [-8.019, 8.019, 0.0], [2.926, 1.749, 34.464]], "species": ["As", "Na", "As", "As", "Na", "Na", "Na", "Ga", "Ga", "Ga", "Na", "Na", "As", "As", "As", "As", "Ga", "Ga", "Ga", "Ga", "As", "As", "As", "As", "Ga", "Ga", "Ga", "Ga", "As", "As", "As", "As", "Ga", "Ga", "Ga", "Ga", "As", "As", "As", "As", "Ga", "Ga", "Ga", "Ga", "As", "As", "As", "As", "Ga", "Ga", "Ga", "Ga", "As", "As", "As", "As", "Ga", "Ga", "Ga", "Ga", "As", "As", "As", "As", "Ga", "Ga", "Ga", "Ga", "As", "As", "As", "As", "Na", "Na", "Na", "Na", "As", "Na", "Na", "Na", "Na", "Na", "Na", "Na", "Na", "Na", "Na", "Na", "Na", "Na", "Na"], "cartesian_positions_angstrom": [[-1.645, 2.014, -12.316], [0.077, 7.701, -12.22], [-5.29, 9.835, -12.236], [-2.433, 6.23, -12.236], [0.442, 3.922, -11.795], [-7.709, 8.109, -11.433], [-2.906, 8.79, -11.165], [1.236, 6.099, -10.048], [-1.276, 6.04, -9.975], [-5.53, 9.981, -9.888], [-4.152, 6.034, -9.658], [-0.141, 2.052, -9.085], [1.987, 4.032, -8.599], [-6.032, 7.93, -8.685], [-2.048, 4.052, -8.591], [-1.966, 8.033, -8.606], [-3.992, 8.006, -7.159], [-0.055, 8.052, -7.09], [-3.961, 11.979, -7.075], [-0.051, 4.05, -7.047], [-0.002, 1.995, -5.686], [0.009, 6.048, -5.678], [-4.018, 6.034, -5.673], [-4.007, 9.985, -5.695], [-6.015, 6.015, -4.253], [2.005, 2.005, -4.253], [2.005, 6.015, -4.253], [-2.005, 6.015, -4.253], [-6.015, 8.019, -2.835], [2.005, 4.01, -2.835], [-2.005, 4.01, -2.835], [-2.005, 8.019, -2.835], [-4.01, 4.01, -1.418], [-4.01, 8.019, -1.418], [4.01, 4.01, -1.418], [0.0, 4.01, -1.418], [-4.01, 6.015, 0.0], [-4.01, 10.024, 0.0], [0.0, 2.005, 0.0], [0.0, 6.015, 0.0], [2.005, 6.015, 1.418], [-2.005, 6.015, 1.418], [-6.015, 6.015, 1.418], [2.005, 2.005, 1.418], [-2.005, 4.01, 2.835], [-2.005, 8.019, 2.835], [-6.015, 8.019, 2.835], [2.005, 4.01, 2.835], [4.01, 4.01, 4.253], [0.0, 4.01, 4.253], [0.0, 8.019, 4.253], [-4.01, 8.019, 4.253], [-0.003, 1.989, 5.668], [0.001, 6.026, 5.665], [-4.024, 6.032, 5.696], [-3.993, 10.01, 5.691], [2.0, 6.009, 7.068], [-1.995, 6.106, 7.071], [-6.02, 9.93, 7.062], [-6.017, 6.024, 7.155], [-2.008, 4.072, 8.437], [1.956, 3.93, 8.433], [-1.958, 8.041, 8.607], [-6.041, 8.014, 8.622], [-0.031, 4.094, 9.836], [-4.156, 11.827, 9.923], [-3.889, 4.191, 9.985], [-3.973, 8.014, 10.036], [-0.807, 1.943, 11.288], [0.6, 6.04, 11.328], [-4.137, 10.001, 11.537], [-3.786, 6.067, 11.636], [1.71, 3.527, 12.584], [-6.095, 8.005, 12.204], [-1.903, 8.247, 12.355], [-1.674, 4.438, 12.601], [-0.333, 1.77, 13.808], [-3.932, 10.631, 14.351], [0.745, 6.111, 14.31], [-1.094, 3.724, 16.313], [-3.854, 6.251, 14.969], [-6.405, 9.107, 16.204], [-0.73, 7.086, 17.216], [-2.858, 9.571, 17.467], [2.388, 4.449, 17.034], [-2.989, 5.401, 19.44], [-5.277, 8.126, 19.592], [0.272, 2.823, 19.563], [-1.93, 8.892, 21.089], [-4.533, 11.431, 20.294], [1.102, 6.059, 20.221]]}, "structure_relaxed_in_r2scan": {"lattice_angstrom": [[4.01, 4.01, 0.0], [-8.019, 8.019, 0.0], [2.88, 1.741, 34.543]], "species": ["As", "Na", "As", "As", "Na", "Na", "Na", "Ga", "Ga", "Ga", "Na", "Na", "As", "As", "As", "As", "Ga", "Ga", "Ga", "Ga", "As", "As", "As", "As", "Ga", "Ga", "Ga", "Ga", "As", "As", "As", "As", "Ga", "Ga", "Ga", "Ga", "As", "As", "As", "As", "Ga", "Ga", "Ga", "Ga", "As", "As", "As", "As", "Ga", "Ga", "Ga", "Ga", "As", "As", "As", "As", "Ga", "Ga", "Ga", "Ga", "As", "As", "As", "As", "Ga", "Ga", "Ga", "Ga", "As", "As", "As", "As", "Na", "Na", "Na", "Na", "As", "Na", "Na", "Na", "Na", "Na", "Na", "Na", "Na", "Na", "Na", "Na", "Na", "Na", "Na"], "cartesian_positions_angstrom": [[-1.637, 2.014, -12.254], [0.086, 7.694, -12.247], [-5.305, 9.764, -12.198], [-2.403, 6.209, -12.18], [0.472, 3.908, -11.836], [-7.698, 8.068, -11.484], [-2.882, 8.794, -11.187], [1.242, 6.09, -10.025], [-1.294, 6.03, -9.942], [-5.405, 9.981, -9.833], [-4.18, 6.051, -9.679], [-0.104, 2.056, -9.175], [1.976, 4.048, -8.566], [-6.047, 7.93, -8.638], [-2.052, 4.044, -8.556], [-1.973, 8.044, -8.582], [-4.005, 8.021, -7.157], [-0.054, 8.053, -7.083], [-3.964, 11.995, -7.068], [-0.043, 4.044, -7.043], [-0.005, 2.0, -5.665], [0.004, 6.047, -5.659], [-4.015, 6.042, -5.665], [-4.011, 9.994, -5.681], [-6.015, 6.015, -4.253], [2.005, 2.005, -4.253], [2.005, 6.015, -4.253], [-2.005, 6.015, -4.253], [-6.015, 8.019, -2.835], [2.005, 4.01, -2.835], [-2.005, 4.01, -2.835], [-2.005, 8.019, -2.835], [-4.01, 4.01, -1.418], [-4.01, 8.019, -1.418], [4.01, 4.01, -1.418], [0.0, 4.01, -1.418], [-4.01, 6.015, 0.0], [-4.01, 10.024, 0.0], [0.0, 2.005, 0.0], [0.0, 6.015, 0.0], [2.005, 6.015, 1.418], [-2.005, 6.015, 1.418], [-6.015, 6.015, 1.418], [2.005, 2.005, 1.418], [-2.005, 4.01, 2.835], [-2.005, 8.019, 2.835], [-6.015, 8.019, 2.835], [2.005, 4.01, 2.835], [4.01, 4.01, 4.253], [0.0, 4.01, 4.253], [0.0, 8.019, 4.253], [-4.01, 8.019, 4.253], [-0.008, 1.991, 5.656], [0.001, 6.026, 5.652], [-4.025, 6.032, 5.679], [-3.995, 10.013, 5.678], [1.997, 6.015, 7.073], [-1.997, 6.105, 7.064], [-6.024, 9.929, 7.059], [-6.016, 6.026, 7.148], [-2.004, 4.077, 8.411], [1.954, 3.935, 8.403], [-1.963, 8.041, 8.578], [-6.042, 8.017, 8.597], [-0.028, 4.067, 9.829], [-4.164, 11.858, 9.907], [-3.888, 4.18, 9.958], [-3.975, 8.017, 10.023], [-0.815, 1.965, 11.27], [0.612, 6.036, 11.27], [-4.132, 10.012, 11.487], [-3.789, 6.069, 11.562], [1.703, 3.506, 12.598], [-6.11, 8.03, 12.25], [-1.891, 8.244, 12.415], [-1.66, 4.475, 12.635], [-0.317, 1.717, 13.802], [-3.916, 10.594, 14.364], [0.762, 6.134, 14.3], [-1.041, 3.714, 16.273], [-3.866, 6.277, 15.015], [-6.393, 9.094, 16.214], [-0.724, 7.102, 17.224], [-2.909, 9.601, 17.516], [2.402, 4.436, 17.071], [-2.957, 5.37, 19.464], [-5.284, 8.069, 19.64], [0.304, 2.834, 19.58], [-1.904, 8.87, 21.056], [-4.544, 11.417, 20.319], [1.076, 6.056, 20.261]]}}], "notes_on_the_results": {"notes": ["in cells 1, 2, 3 and 4 the two interfaces together are rich in the semiconductor's anions, as the search could choose among a face's endings and add atoms; a real contact with fewer to draw on could have another barrier", "the chemical potentials given are in the middle of the range that the two crystals allow; the search could add or remove atoms at those, as if from a reservoir, and the interface energy includes what that gained; had the two crystals been their only source, with pure elements left over, the same cells would give about −0.3 J/m², or less if those elements reacted in turn", "at electron barriers under 0.23 eV the Fermi level is inside r²SCAN's own conduction band, whose electrons may hold the barrier up", "in all of its cells the two crystals have mixed, so the interface isn't abrupt: the barrier there is that of the mixed layer found, and not of the contact's own crystal and face, and the interface energy includes the heat of that reaction, as far as this thin cell and short search let it go", "in cells 1 and 2 the thin contact has sheared, changed its structure or lost its order, as most atoms in its middle have left its crystal's sites, and the interface energy includes what that gained", "the calculated gap is 0.2 to 0.4 eV narrower than the measured one"]}, "run_times": ["structure search with the learned potential PET-MAD, 8 runs (86 to 143 atoms): 392 to 586 s each on 16 vCPUs (AMD EPYC, Intel Xeon).", "r²SCAN relaxation in our DFT code, 4 runs (86 to 121 atoms): 122 to 175 s each on 16 vCPUs (AMD EPYC, Intel Xeon).", "r²SCAN single point in our DFT code (86 atoms): 272 s on 16 vCPUs (AMD EPYC).", "r²SCAN single point in our DFT code, 3 runs (91 to 121 atoms): 93 to 277 s each on 16 vCPUs (AMD EPYC)."]}